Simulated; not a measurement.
{"formula": "Ti3Ni7", "space_group": "C2/m", "property": "optical response and colour of a metal", "method": {"name": "r²SCAN", "program": "dft", "known_error": "In our tests on 21 metals, its reflectance near 633 nm missed the measured one by 4 percentage points in the median, but by 19 to 28 in copper, TiN and AuAl₂, and in an earlier test by 38 in VN."}, "notes": ["The spectrum is that of independent particles, without local fields or spin–orbit coupling. The free electrons' damping isn't calculated, but taken as 0.1 eV. The transitions between bands are smeared by 0.1 eV, and their lifetimes, which would smooth peaks and dips, are left out.", "A reflectance is a flat surface's at normal incidence, and the colour is that of its mirror reflection in daylight. They and ε are means over polarisations. The film is free-standing and has that mean ε, and the sunlight is AM1.5G. The sphere is far smaller than the wavelength, and a value for a range is a mean over photon energy.", "The lowest plasmon is taken as the first energy at which ε₁ rises through zero with an ε₂ under 2, or under 5 if that zero is sharp. The strongest peak of energy loss can lie far higher. Over 8 eV ε₁ often grazes zero, so the plasmon can be many eV wide, and another zero could have counted. Its energy hasn't been tested against measurement."], "structure": {"cell": {"a": 13.137, "b": 3.61, "c": 5.097, "beta": 102.72}, "sites": [["Ti", "2a", 0, 0, 0], ["Ti", "4i", 0.1934, 0, 0.6282], ["Ni", "2c", 0, 0, 0.5], ["Ni", "4i", 0.1989, 0, 0.1165], ["Ni", "4i", 0.4011, 0, 0.6919], ["Ni", "4i", 0.4026, 0, 0.1968]], "relaxed_in": "r²SCAN", "starting_structure": "a calculated one from the Alexandria database"}, "values": {"unscreened_plasma_energy_of_free_electrons_eV": 2.25, "least_unscreened_plasma_energy_over_polarisations_eV": 1.13, "polarisation_of_plasmon_and_onset": "in the direction in which the crystal conducts best", "lowest_plasmon_eV": 12.99, "interband_onset_eV": null, "reflectance_percent": {"450 nm": 61, "550 nm": 63, "633 nm": 59, "650 nm": 59}, "permittivity_at_633_nm": {"ε1": 12, "ε2": 36}, "interband_ε2": {"0.5 eV": 43, "0.75 eV": 44, "1 eV": 42, "1.25 eV": 34, "1.5 eV": 35, "2 eV": 37, "3 eV": 25, "5 eV": 7.8}, "colour_CIELAB": {"L*": 83, "a*": -2, "b*": 1, "C*": 2}, "sunlight_absorbed_by_an_opaque_piece_percent": 40, "daylight_through_a_10_nm_film_percent": 11, "width_of_hyperbolic_range_eV": 0.0, "absorption_of_a_small_sphere_in_water_um2_per_um3": {"400 to 700 nm": 8.3, "700 to 1350 nm": 3.0}, "mean_interband_ε2_from_800_to_2500_nm": 39}, "ground_state": {"method": "r²SCAN", "program": "dft", "energy_above_hull_meV_per_atom": 47, "magnetic_order": "none"}, "notes_on_the_results": {"notes": ["The free electrons' plasma energy is 2.25 eV (2.7 at 5° from c, 2.5 along b and 1.1 nearly perpendicular to the bc plane). The plasmon is given for light polarised in the direction in which the crystal conducts best. That polarisation's ε₁ first rises through zero at 0.52 eV, but with an ε₂ of 54 that is too damped to count as a plasmon. The lowest zero that is sharp, or has little loss, is the plasmon at 12.99 eV.", "Up to 8 eV, the mean ε₂ of the transitions between bands has a local peak of 3.7 at 7.4 eV. For light polarised in the direction in which the crystal conducts best, the ε₂ of the transitions between bands is already over 1 at 0.3 eV, the lowest energy that is looked at, so no onset is given. A clear window, in which it stays under 1 just above the plasmon, is looked for only where the plasmon lies under 5 eV.", "At 633 nm, depending on the polarisation, the reflectance runs from 56 to 61%, a contrast of 5 points.", "The absorption of a small sphere of it in water has no strong, clear peak between 0.5 and 5 eV, but rises to 59 μm² per μm³ by 5 eV. The sphere's plasmon needs ε₁ near −3.5 and a small ε₂.", "From 2.27 eV to 2.88 eV, ε₁ is negative for one polarisation and positive for another, and that is the widest of several such stretches. But to count as hyperbolic it has to be larger in size than ε₂ in both, and no such range is 0.05 eV wide. Within that stretch it comes nearest at 2.31 eV, where ε is −2.3 + 38i at 36° from a and 2.2 + 36i at 49° from c.", "The remaining notes are on the crystal's structure and ground state.", "Another structure of this formula, one built by analogy with a form of Hf₃Ni₇, in space group P-1, lies 5 meV per atom below the crystal."]}, "run_times": {"this_property": ["r²SCAN single point with independent-particle optics (10 atoms, 576 k-points, 171 bands, k·p interpolation between the k-points): 51 s on 16 vCPUs (AMD EPYC)."]}}